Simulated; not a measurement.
{"series": "P (in place of Ru) paired with another guest in Ru", "what_changes": "the other guest", "about": "These values are gathered from the members' own records, and the series may have further members that aren't given here. A pair of members is compared in the methods that have both. The methods disagree on it if two put it in opposite orders, each by more than any stated margin, and it's otherwise too close to tell if one is within that margin. Signs are counted likewise. A percentage is null where the mean size is within the margin. Agreement between methods doesn't show that they're right.", "quantities": [{"quantity": "the greatest binding energy among the forms calculated, positive where the two attract, in eV", "methods_and_checks": ["Plane-wave PAW DFT in VASP 6.6.1, at 0 K and with no zero-point energy, in one periodic supercell of the ideal crystal. The learned potential PET-MAD proposed starts, and r²SCAN relaxed them. PBEsol and RPBE are single points on those structures, scaled to each one's own volume, and might themselves prefer others. All three share r²SCAN's corrections for a denser k-mesh and for elastic images. Against five measured pairs of substitutional metals in Cu and Ag, r²SCAN's mean error is 0.03 eV (29%), and it missed our mark on their differences, so close members may be out of order. It binds six measured pairs with interstitial guests in Nb and Ta 8 to 80% too weakly, which met our mark for two interstitials, and missed it for an interstitial with a substitutional guest. Compounds haven't been checked. In three tests in Al and Cu, a larger cell moved r²SCAN's values by 0.001 to 0.08 eV (2 to 60%)."], "members": [{"member": "Al (in place of Ru)", "note": "r²SCAN's are 2.90 Å apart. Its own record lists doubts.", "r²SCAN": 0.136, "PBEsol": 0.143, "RPBE": 0.134}, {"member": "C (between the sites)", "note": "r²SCAN's are 1.74 Å apart. Its own record lists doubts.", "r²SCAN": 0.39, "PBEsol": 0.313, "RPBE": 0.321}, {"member": "N (between the sites)", "note": "r²SCAN's are 1.67 Å apart. Its own record lists doubts.", "r²SCAN": 1.155, "PBEsol": 1.026, "RPBE": 1.082}, {"member": "O (between the sites)", "note": "r²SCAN's are 1.67 Å apart.", "r²SCAN": 1.391, "PBEsol": 1.402, "RPBE": 1.32}, {"member": "Ti (in place of Ru)", "note": "r²SCAN's are 2.78 Å apart. Its own record lists doubts.", "r²SCAN": 0.224, "PBEsol": 0.203, "RPBE": 0.198}], "agreement": {"margin": 0.02, "all methods": {"on_each_member's_sign": {"agree": 5, "disagree": 0}, "on_each_pair's_order": {"agree": 10, "disagree": 0}}, "PBEsol against r²SCAN": {"on_each_member's_sign": {"agree": 5, "disagree": 0}, "on_each_pair's_order": {"agree": 10, "disagree": 0}, "mean_difference": -0.0418, "mean_absolute_difference_as_percent_of_the_mean_size": 7.4, "mean_absolute_difference_in_changes_between_members_as_percent_of_their_mean_size": 10.6}, "RPBE against r²SCAN": {"on_each_member's_sign": {"agree": 5, "disagree": 0}, "on_each_pair's_order": {"agree": 10, "disagree": 0}, "mean_difference": -0.0482, "mean_absolute_difference_as_percent_of_the_mean_size": 7.3, "mean_absolute_difference_in_changes_between_members_as_percent_of_their_mean_size": 5.4}}}, {"quantity": "the binding energy of the closest form calculated (r²SCAN's lowest of any within 0.15 Å of the least distance), positive where the two attract, in eV", "methods_and_checks": ["Plane-wave PAW DFT in VASP 6.6.1, at 0 K and with no zero-point energy, in one periodic supercell of the ideal crystal. The learned potential PET-MAD proposed starts, and r²SCAN relaxed them. PBEsol and RPBE are single points on those structures, scaled to each one's own volume, and might themselves prefer others. All three share r²SCAN's corrections for a denser k-mesh and for elastic images. Against five measured pairs of substitutional metals in Cu and Ag, r²SCAN's mean error is 0.03 eV (29%), and it missed our mark on their differences, so close members may be out of order. It binds six measured pairs with interstitial guests in Nb and Ta 8 to 80% too weakly, which met our mark for two interstitials, and missed it for an interstitial with a substitutional guest. Compounds haven't been checked. In three tests in Al and Cu, a larger cell moved r²SCAN's values by 0.001 to 0.08 eV (2 to 60%)."], "members": [{"member": "Al (in place of Ru)", "note": "r²SCAN's are 2.90 Å apart. Its own record lists doubts.", "r²SCAN": 0.136, "PBEsol": 0.143, "RPBE": 0.134}, {"member": "C (between the sites)", "note": "r²SCAN's are 1.74 Å apart. Its own record lists doubts.", "r²SCAN": 0.39, "PBEsol": 0.313, "RPBE": 0.321}, {"member": "N (between the sites)", "note": "r²SCAN's are 1.67 Å apart. Its own record lists doubts.", "r²SCAN": 1.155, "PBEsol": 1.026, "RPBE": 1.082}, {"member": "O (between the sites)", "note": "r²SCAN's are 1.67 Å apart.", "r²SCAN": 1.391, "PBEsol": 1.402, "RPBE": 1.32}, {"member": "Ti (in place of Ru)", "note": "r²SCAN's are 2.78 Å apart. Its own record lists doubts.", "r²SCAN": 0.224, "PBEsol": 0.203, "RPBE": 0.198}], "agreement": {"margin": 0.02, "all methods": {"on_each_member's_sign": {"agree": 5, "disagree": 0}, "on_each_pair's_order": {"agree": 10, "disagree": 0}}, "PBEsol against r²SCAN": {"on_each_member's_sign": {"agree": 5, "disagree": 0}, "on_each_pair's_order": {"agree": 10, "disagree": 0}, "mean_difference": -0.0418, "mean_absolute_difference_as_percent_of_the_mean_size": 7.4, "mean_absolute_difference_in_changes_between_members_as_percent_of_their_mean_size": 10.6}, "RPBE against r²SCAN": {"on_each_member's_sign": {"agree": 5, "disagree": 0}, "on_each_pair's_order": {"agree": 10, "disagree": 0}, "mean_difference": -0.0482, "mean_absolute_difference_as_percent_of_the_mean_size": 7.3, "mean_absolute_difference_in_changes_between_members_as_percent_of_their_mean_size": 5.4}}}]}